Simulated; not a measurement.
{"formula": "SrHfNi10", "space_group": "Pmmm", "property": "magnetic ground state among collinear orders", "method": {"name": "r²SCAN", "program": "dft", "known_error": "On metals of V to Ni other than oxides and halides in our tests, it told rightly whether a magnet has a net moment or is an antiferromagnet in 82 of 96, made strong magnets' net moments 14% too large on average, and gave moments to 13 of 22 that have no magnetic order. Its competing phases and elements may have used any of our builds. Put on one zero, their energies agreed within 0.13 meV per atom in nine of ten, but about one magnetic run in fifty ended in another state."}, "notes": ["The moments are spins alone, and a site's is that within a sphere whose radius is about 0.4 of its atom's shortest bond.", "A label such as Ni1 counts that element's sites, in the structure's order.", "The values with spin–orbit coupling rest on a further run, with no atom moved and the spins started along c. All the others leave it out.", "Moments that are too large can reverse the polarisation's sign, as they do in iron.", "In our tests r²SCAN made most magnetic metals' net moments too large, a few by over half. A weak moment can be several times too large, and even a large one may not be real."], "caution": "Some of these results are doubtful; see the notes after them.", "structure": {"cell": {"a": 3.91, "b": 4.828, "c": 8.418}, "sites": [["Sr", "1a", 0, 0, 0], ["Hf", "1g", 0, 0.5, 0.5], ["Ni", "1d", 0.5, 0, 0.5], ["Ni", "1f", 0.5, 0.5, 0], ["Ni", "2q", 0, 0, 0.3453], ["Ni", "2r", 0, 0.5, 0.1863], ["Ni", "4v", 0.5, 0.2588, 0.2653]], "relaxed_in": "r²SCAN", "starting_structure": "a calculated one from the Alexandria database"}, "values": {"magnetic_order": "ferromagnetic", "kind_of_order_is_decided_in_this_method": true, "net_moment_μB_per_formula_unit": 3.94, "magnetisation_T": 0.29, "site_moments_μB": {"Sr": -0.04, "Hf": -0.1, "Ni1": 0.52, "Ni2": 0.54, "Ni3": 0.38, "Ni4": 0.44, "Ni5": 0.52}, "spin_polarisation_at_fermi_level_percent": -56, "with_spin_orbit": {"sizes_of_spin_moments_μB": {"Ni": {"from": 0.38, "to": 0.55}}, "net_spin_moment_μB_per_formula_unit": 4.03}, "without_it_on_the_same_k_points": {"sizes_of_spin_moments_μB": {"Ni": {"from": 0.38, "to": 0.55}}, "net_spin_moment_μB_per_formula_unit": 4.05}, "list_of_orders": [{"order": "parallel spins", "energy_meV_per_magnetic_atom": 0}, {"order": "no moments", "energy_meV_per_magnetic_atom": 30}]}, "ground_state": {"method": "r²SCAN", "program": "dft", "energy_above_hull_meV_per_atom": 57}, "notes_on_the_results": {"notes": ["By their coarse meshes of k-points, the list's energies can be several meV off.", "The polarisation is averaged over about 0.1 eV, and is negative since it favours the minority spin.", "This is the lowest state found from ten collinear starts. The list's distances and energies, per Ni, are from rougher runs with fewer k-points, on the structure relaxed from parallel spins. With the two compared states relaxed and with the full k-points, the best other state lies 29 meV per Ni higher."]}}